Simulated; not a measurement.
{"formula": "Ca2BiGaO6", "space_group": "P2_1/c", "property": "point defect", "of": {"defect": "Ga on Ca's site"}, "method": {"name": "r²SCAN supercell at one k-point, searched from several starting structures in PBEsol, corrected for its size, and set against HSE06's band edges", "program": "VASP 6.6.1, with our DFT code for the band edges and the permittivity, and pydefect 0.10.1 for the correction"}, "notes": ["Charges from +1 to −1 were calculated, in a supercell of 80 atoms whose images lie 11.0 Å apart. There, at one mean-value k-point, away from Γ, VASP relaxed twelve defect structures with PBEsol, and then, with r²SCAN, the best at each charge that the defect held. A relaxation stops, often at its first step in the second functional, once it is predicted to gain under 4 meV more in the first or 8 meV in the second, and that gain is counted. One that runs out of steps may have up to 50 meV left. The size correction (after Kumagai and Oba) uses a static permittivity of 17 to 24 by axis.", "The remaining notes are on the crystal's structure and ground state.", "The gap in r²SCAN is typically 20 to 30% too narrow, by our tests."], "caution": "Some of these results are doubtful; see the notes after them.", "structure": {"cell": {"a": 5.487, "b": 5.65, "c": 9.539, "beta": 124.71}, "sites": [["Ca", "4e", 0.2663, 0.0554, 0.7512], ["Bi", "2a", 0, 0, 0], ["Ga", "2d", 0.5, 0, 0.5], ["O", "4e", 0.1553, 0.0369, 0.2575], ["O", "4e", 0.2585, 0.6955, 0.0529], ["O", "4e", 0.3626, 0.2083, 0.0536]], "relaxed_in": "r²SCAN", "starting_structure": "a calculated one from the Alexandria database"}, "values": {"host_band_gap_eV": 2.75, "stable_charges": [1, -1], "further_charges_may_be_stable": true, "transition_levels": [{"charges": "+1/-1", "above_valence_band_eV": 2.72, "below_conduction_band_eV": 0.02}], "formation_energy_with_fermi_level_at_valence_band_top_eV": {"+1": -0.33, "-1": 5.11}, "formation_energy_with_fermi_level_in_mid_gap_eV": 1.04, "growth_for_these_energies": {"chemical_potentials_from_elements_at_0_K_eV": {"Ga": -4.91, "Ca": -6.48}, "in_equilibrium_with": ["the phases into which the crystal would decompose, in its place", "solid Ca₄Bi₂O₉ (structure by analogy)", "solid Ca₂Bi₂O₇ (structure by analogy)", "solid CaGa₂O₄ from the Materials Project", "solid Bi₂Ga₄O₉ from the Materials Project"]}}, "ground_state": {"method": "r²SCAN", "program": "our DFT code", "energy_above_hull_meV_per_atom": 8, "magnetic_order": "none"}, "notes_on_the_results": {"notes": ["Aligned by the mean electrostatic potential, HSE06's valence-band top lies 0.78 eV below r²SCAN's, and its conduction-band bottom 0.08 eV above r²SCAN's, whose gap is 1.89 eV with the supercell's settings. These values leave out spin–orbit coupling, which widens the ground state's gap by 0.02 eV. Unless it is said below, a deep level stays put while those edges move, so its depth changes by that edge's shift.", "The level (+1/−1) is where those two charges cross, but the charge 0 may be stable between them, since the search for a trapped electron found only one that has at most a quarter of its orbital on any one atom, and whose depth this method can't give. Such a carrier can still be a small polaron that one atom shares with its neighbours. By r²SCAN or r²SCAN+rVV10, with the self-interaction taken out, most that we examined had over two thirds of their orbital on seven atoms. The charge of −1 may not be stable at all, since the state at a charge of 0 may lie lower.", "At a charge of +1, it has 6 O at 1.98 to 2.22 Å, where Ca had 8 O at 2.33 to 2.80 Å (of which 2 O are now 3.25 to 3.31 Å away), and lies 0.4 Å off the site. At a charge of −1, it has 6 O at 1.94 to 2.20 Å, where Ca had 8 O at 2.33 to 2.80 Å (of which 2 O are now 3.25 to 3.31 Å away), and lies 0.4 Å off the site, and one O atom has moved 0.8 Å towards the defect's site.", "By these energies the crystal can't form from O₂ at 1000 K and 1 bar (−1.10 eV for O), so, of the growths that its competing phases allow, the one that needs the least of that gas is taken, whether or not it is the best. These energies put the crystal 8 meV per atom above its competing phases of other formulas, which is within the functional's error, so it is taken as level with them, which narrows the chemical potentials' range or fixes them.", "These further numbers aren't settled. By r²SCAN's own states, at +1 and −1, (+1/−1) lies 0.02 eV below the conduction-band bottom. At a charge of 0 the search for a trapped electron found one that is bound by 0.36 eV, but only 21% of it lies on its leading atom. The distortion that traps the electron costs 0.77 eV, so that its light would peak at 1.61 eV.", "With the Fermi level less than 0.33 eV above the valence-band top its energy is below zero, so it would form until it had pushed the Fermi level back.", "The level (+1/−1) lies so near the conduction-band bottom that the charge −1 may not be stable. Only the nearest neighbours are listed, so longer bonds may be left out. In such a compound of Bi, HSE06's gap may be too wide as well as too narrow, and the levels' depths err with it. The edges' error also passes into the formation energies of charged states, and of those with a shallow or localised carrier."], "on_the_method": {"known_error": "This sort of defect wasn't checked systematically, but donors' levels deeper than 0.1 eV were 0.4 eV from measured ones on average, and anion vacancies' 0.6 eV; formation energies were 0.5 eV off for Schottky and Frenkel pairs, nearly all in halides, and a like calculation of neutral oxygen vacancies was 0.8 eV off."}}, "run_times": {"this_property": ["Our DFT code, r²SCAN single point (20 atoms, 36 k-points): 17 s on 4 vCPUs (Intel Xeon).", "Our DFT code, HSE06 single point with band energies (20 atoms, 40 k-points, bands at 3 k-points): 2.1 min on 16 vCPUs (Intel Xeon).", "Our DFT code, r²SCAN single point with band energies (20 atoms, 72 k-points, bands at 4 k-points): 31 s on 4 vCPUs (Intel Xeon).", "Our DFT code, r²SCAN DFPT Γ-point phonons, permittivity and Born charges with their ground state (20 atoms, 75 k-points, further k-points of its own for the field's response): 2.8 min on 16 vCPUs (Intel Xeon).", "pydefect, finite-size charge corrections, 16 runs: 1 to 3 s each on 4 vCPUs (AMD EPYC), summing to 31 s.", "Its runs, timed or not, include those on the perfect crystal, and any on an element, but not those behind its hull of competing phases."]}}